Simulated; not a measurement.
{"formula": "YNi2Ga3", "space_group": "P6/mmm", "property": "plasma frequency and Fermi velocity", "method": {"name": "r²SCAN", "program": "The DFT code and BoltzTraP2 26.3.1", "known_error": "In our tests on 28 metals, its plasma frequencies missed the measured ones by 13% in the median and were mostly too high, most of all in the magnets Fe and FeSn, at 1.7 and 2.6 times the measured."}, "notes": ["BoltzTraP2 interpolated the bands from 444 irreducible k-points. The sums over the Fermi surface are at 300 K, without spin–orbit coupling. The plasma frequency is Drude's, unscreened. All electrons are taken to have one mean free path λ, which isn't calculated. Correlations that make electrons heavier are left out."], "structure": {"cell": {"a": 5.181, "c": 3.966}, "sites": [["Y", "1a", 0, 0, 0], ["Ni", "2c", "1/3", "2/3", 0], ["Ga", "3g", 0.5, 0, 0.5]], "relaxed_in": "r²SCAN", "starting_structure": "a calculated one from the Alexandria database"}, "values": {"plasma_frequency_eV": 5.01, "rms_fermi_velocity_1e5_m_per_s": 5.95, "resistivity_times_mean_free_path_1e-16_ohm_m2": 12.4, "lowest_plasma_frequency_eV": 4.96, "highest_plasma_frequency_eV": 5.12, "resistivity_times_mean_free_path_along_best_axis_1e-16_ohm_m2": 12.3, "resistivity_times_mean_free_path_along_worst_axis_1e-16_ohm_m2": 12.5}, "ground_state": {"method": "r²SCAN", "program": "dft", "energy_above_hull_meV_per_atom": 6, "magnetic_order": "none"}, "notes_on_the_results": {"notes": ["The plasma frequency is 4.96 eV in the ab plane and 5.12 along c, with a root mean square of 5.01. On their own k-mesh, these sums have 0.42 states per eV and atom at the Fermi level.", "The resistivity times λ is 12.3 × 10⁻¹⁶ Ω m² in the ab plane and 12.5 along c, with a harmonic mean of 12.4."]}, "run_times": {"this_property": ["r²SCAN single point with band energies, 4 runs (6 atoms, 640 k-points): from 12 s (bands at 84 k-points) to 27 s (bands at 320 k-points) on 4 vCPUs (AMD EPYC), summing to 72 s.", "r²SCAN single point with band energies (6 atoms, 640 k-points, bands at 444 k-points): 7 s on 16 vCPUs (AMD EPYC).", "BoltzTraP2, band interpolation and Boltzmann transport, 3 runs (6 atoms, 5 bands): from 10 s (444 irreducible k-points) to 14 s (189 irreducible k-points) on 4 vCPUs (AMD EPYC), summing to 36 s.", "Together these used 9.1 vCPU-minutes."]}}